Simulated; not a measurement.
{"formula": "CdTe", "space_group": "F-43m", "property": "self-trapping of a carrier as a small polaron", "of": {"carrier": "hole"}, "method": {"name": "r²SCAN+rVV10 supercell at one k-point, searched from several distortions in PBEsol, with the carrier's self-interaction avoided by taking its energy from an orbital of the distorted, neutral cell and its forces from a run with a twentieth of it", "program": "VASP 6.6.1, with our DFT code for the permittivities", "known_error": "In 34 cases in oxides and halides, of which only three were free holes, it agreed with measurement on whether a carrier traps itself."}, "notes": ["The values leave out spin–orbit coupling.", "The remaining notes are on the crystal's structure and ground state.", "Without spin–orbit coupling, a narrow gap in r²SCAN+rVV10 of a compound of Sb, Te, Hg or Tl can be too wide as well as too narrow.", "With spin–orbit coupling a gap in r²SCAN+rVV10 is usually too narrow, so it needn't be nearer the real one than the gap without."], "caution": "Some of these results are doubtful; see the notes after them.", "structure": {"cell": {"a": 6.52}, "sites": [["Cd", "4a", 0, 0, 0], ["Te", "4c", 0.25, 0.25, 0.25]], "relaxed_in": "r²SCAN+rVV10", "starting_structure": "a measured one from the Crystallography Open Database"}, "values": {"trapping_energy_eV": 0.0}, "ground_state": {"method": "r²SCAN+rVV10", "program": "our DFT code", "energy_above_hull_meV_per_atom": 0, "magnetic_order": "none"}, "notes_on_the_results": {"notes": ["The supercell has 54 atoms, and its images lie 13.8 Å apart. In that cell, at one mean-value k-point, away from Γ, VASP relaxed two starting distortions with PBEsol, in which none bound the hole, and then the likeliest of them with r²SCAN+rVV10. In r²SCAN+rVV10, at that k-point, the undistorted cell's highest filled orbital is 81% on Te and 19% on Cd, counting only what lies within spheres about the atoms.", "No self-trapped hole was found. From the likeliest starting structure it spread too far to count as localised in both functionals, even when the forces that it exerts on the atoms were artificially increased. So the trapping energy is given as 0. A large polaron, wider than the cell, isn't ruled out.", "A starting distortion around a single atom was calculated for Te, and for no other element. The valence-band top is mixed with Cd's 4d levels, which r²SCAN+rVV10 puts too high. That favours a free hole, so a hole that would trap itself may have been missed."]}, "run_times": {"this_property": ["Our DFT code, r²SCAN single point, 2 runs (2 atoms): 2 s (5×5×5 k-mesh) and 3 s (8×8×8 k-mesh) on 4 vCPUs (Intel Xeon 6975P-C).", "Our DFT code, r²SCAN single point with band energies, 2 runs (2 atoms, 5×5×5 k-mesh): 4 s (bands at 47 k-points) and 5 s (bands at 2 k-points) on 4 vCPUs (Intel Xeon).", "Our DFT code, r²SCAN DFPT Γ-point phonons, permittivity and Born charges with their ground state (2 atoms, 7×7×7 k-mesh, 10×10×10 k-mesh for the density and further k-points of its own for the field's response): 36 s on 4 vCPUs (AMD EPYC).", "pydefect, finite-size charge corrections: 2 s on 4 vCPUs (Intel Xeon)."]}}